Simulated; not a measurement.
{"formula": "Ag3PdF8", "space_group": "C222", "property": "orbital make-up of the electronic states", "method": {"name": "r²SCAN, with Löwdin's projections of the states", "program": "our DFT code", "known_error": "In our tests on 61 crystals, our DFT code and VASP agreed within 0.05 eV on a centre and 1 point on a share nine times in ten, but another choice of orbitals often changes a share by 10 to 60% of itself, and typically moves a centre by 0.1 eV, or by 0.3 for an early metal's d and 0.7 for a metal's p."}, "notes": ["Our DFT code projects the states on free atoms' orbitals, made orthogonal by Löwdin's method, and our own script averages over energy, so counts and shares are approximate.", "A shell's centre is the mean energy of the middle 80% of its filled states, over all its element's atoms, and its marks are the means around their 10% and 90% points. Its count includes its share of the bonds, so a formally empty shell has one too.", "What a shell has below the lowest energy that is counted, as in the 2s bands of N, O and F, is left out, so its count can be short.", "Energies are from the Fermi level, and states are counted down to −12 eV. A shell may have gaps between its marks, so its centre is a mean and needn't be a level. Weight in a distant band can pull a mark far out, and the centre too.", "Densities of states are of both spins, and are converged to about 5%, except beside narrow peaks and in dips. Those at the Fermi level are averaged over about 0.1 eV, so beside a steep edge they take in its tail.", "The rest of the states lies in shells that aren't named, such as most elements' outer s, or in no orbital, as between the atoms. Most metals' empty p shells aren't projected on, so their neighbours' counts and shares take in part of that weight.", "The remaining notes are on the crystal's structure and ground state.", "Without a U, r²SCAN can turn an insulating oxide or halide with moments into a metal.", "r²SCAN can give a metal moments that are too large, or that the real one lacks, and can choose the wrong order."], "caution": "The crystal's structure or ground state is in some doubt; see the notes after the results.", "values": {"filled_shells": {"Ag 4d": {"electrons_per_atom": 9.7, "centre_eV": -1.96, "lower_mark_eV": -4.3, "upper_mark_eV": -1.0}, "Pd 4d": {"electrons_per_atom": 7.6, "centre_eV": -5.02, "lower_mark_eV": -7.4, "upper_mark_eV": -2.1}, "F 2p": {"electrons_per_atom": 5.6, "centre_eV": -4.46, "lower_mark_eV": -6.6, "upper_mark_eV": -2.1}}, "states_at_the_fermi_level_per_eV_per_atom": 0.47, "mean_states_per_eV_per_atom_in_ranges_from_the_fermi_level": {"−1.5 to 0 eV": 0.63, "−0.3 to 0 eV": 0.3, "0 to 0.3 eV": 0.26, "0 to 1.5 eV": 0.28}, "shares_at_the_fermi_level_percent": {"Ag 4d": 61, "F 2p": 33, "Pd 4d": 2, "the rest": 3}, "states_at_the_fermi_level_per_eV_per_atom_of_its_element": {"Ag 4d": 1.16, "Pd 4d": 0.12, "F 2p": 0.23}}, "structure": {"cell": {"a": 5.573, "b": 10.806, "c": 6.856}, "sites": [["Ag", "2a", 0, 0, 0], ["Ag", "4k", 0.25, 0.25, 0.7568], ["Pd", "2d", 0, 0, 0.5], ["F", "4g", 0, 0.1956, 0], ["F", "4h", 0, 0.1795, 0.5], ["F", "8l", 0.2352, 0.0055, 0.7044]], "relaxed_in": "r²SCAN", "starting_structure": "a calculated one from the Alexandria database"}, "ground_state": {"method": "r²SCAN", "program": "our DFT code", "energy_above_hull_meV_per_atom": 83, "magnetic_order": "ferromagnetic", "kind_of_order_is_decided_in_this_method": false}, "notes_on_the_results": {"notes": ["Within 1.5 eV of the Fermi level the density of states, per eV and atom and averaged over about 0.1 eV, is highest (1.95) at −1.40 eV. It stays above half of that from −2.58 to −1.23 eV, which reaches beyond those 1.5 eV. Within 1.5 eV of the Fermi level it is lowest (0.000) at the upper end of that range.", "The remaining notes are on the crystal's structure and ground state.", "The crystal lies 83 meV per atom above another structure of this formula, one built by analogy with a form of CeAg₃F₈, in space group R-3m.", "The magnetic order is undecided, since the lowest states are too close to rank with confidence."]}, "run_times": {"this_property": ["Our DFT code, r²SCAN single point with density of states (12 atoms, 245 k-points, 1,690-point k-mesh for the density of states, spin-polarised): 1.7 min on 16 vCPUs (AMD EPYC)."]}}